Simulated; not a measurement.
{"formula": "Na2MnHfTe4", "space_group": "P2/m", "property": "refractive index and optical absorption", "method": {"name": "r²SCAN+rVV10 by independent particles, moved to HSE06's gap, without excitons, local fields, phonons or spin–orbit coupling", "program": "dft", "known_error": "We have no test on magnets, and in our tests on 54 other crystals with direct gaps over 1.2 eV, it missed the refractive index measured below the gap by 3% on average."}, "notes": ["HSE06 can hold up moments and open a false gap in a compound that is really a metal, as many with one d electron or a mixed valence are.", "The onsets share the error of HSE06's gap. In our tests on eight chalcogenides of divalent manganese, HSE06 missed the measured gap by 0.3 eV on average, and was about 1 eV too narrow in the one oxide.", "The remaining notes are on the crystal's structure and ground state.", "r²SCAN+rVV10 can choose the wrong magnetic order, or give one to a crystal that really has none."], "caution": "Some of these results are doubtful; see the notes after them.", "structure": {"cell": {"a": 7.28, "b": 4.162, "c": 7.759, "beta": 108.16}, "sites": [["Na", "1a", 0, 0, 0], ["Na", "1e", 0.5, 0.5, 0], ["Mn", "1f", 0, 0.5, 0.5], ["Hf", "1g", 0.5, 0, 0.5], ["Te", "2m", 0.2397, 0, 0.7153], ["Te", "2n", 0.2637, 0.5, 0.2767]], "relaxed_in": "r²SCAN+rVV10", "starting_structure": "a calculated one from the Alexandria database"}, "values": {"refractive_index_at_long_wavelengths": 3.12, "electronic_permittivity": 9.71, "refractive_index_at_589_nm": 3.4, "refractive_index_at_589_nm_by_polarisation": {"at 5° from c": 3.15, "along b": 3.46, "nearly perpendicular to the bc plane": 3.6}, "birefringence_at_long_wavelengths": 0.638, "birefringence_at_589_nm": 0.452, "abbe_number": null, "onset_of_direct_absorption_at_1_per_μm_eV": 0.73, "onset_above_band_gap_eV": 0.05, "onset_of_direct_absorption_at_10_per_μm_eV": 1.71, "direct_absorption_at_589_nm_per_μm": 19, "efficiency_of_an_ideal_solar_cell_0.5_μm_thick_by_direct_absorption_percent": 20.9}, "ground_state": {"method": "r²SCAN+rVV10", "program": "dft", "energy_above_hull_meV_per_atom": 22, "magnetic_order": "antiferromagnetic"}, "notes_on_the_results": {"notes": ["Every transition is moved up by 0.43 eV, which makes the least direct gap 0.71 eV, as in HSE06. The band gap in HSE06 is 0.69 eV, and without phonons nothing is absorbed between the two.", "The transition across r²SCAN+rVV10's least direct gap is weak: its Kane energy 2|p|²/m is 0.12 eV, as a mean over polarisations. The first transition at that point whose mean Kane energy is 1 eV or more lies 1.76 eV higher.", "Some polarisation reaches 1 per μm at 0.71 eV, and at 1.51 eV all of them do, a spread of 0.80 eV. The first polarisation lies along b and the last at 3° from c, 90° apart.", "Up to 8 eV, the mean ε₂, smoothed by 0.1 eV, has peaks of 1.5 at 1.1 eV, 7.6 at 2.6 eV and 9.8 at 5.5 eV.", "Light of 589 nm lies above the direct gap, so the index there is the real part of a complex one, which we haven't tested and which can change fast with the wavelength. The mean index doesn't rise from 656 nm to 486, where it is 3.43 and 3.22, so it has no Abbe number.", "Sunlight (AM1.5G) offers 60.9 mA/cm² above the band gap of 0.69 eV, of which a film 500 nm thick on a mirror, with no reflection at its front, absorbs 55.4. With only the radiative loss of a perfect absorber with that gap, a film's efficiency would be 20.9%. That is as uncertain as the absorption near the edge.", "The shift exceeds the gap that it corrects, so the strength of the absorption near the edge is uncertain. Where that absorption is strong, the index is uncertain too, even at long wavelengths. In a magnet one shift for all transitions is crude, and those within an ion's own shell, which colour many such crystals, are missing. If p, d or f levels of Te form a band edge, spin–orbit coupling mixes them, which can brighten a weak or forbidden transition, though not one that parity forbids, and can shrink the spread between polarisations.", "The remaining notes are on the crystal's structure and ground state.", "Calculated moments can open a gap as narrow as this crystal's in one that is really a metal, as r²SCAN's do in TaSe₂, though a real gap may also be wider."]}, "run_times": {"this_property": ["HSE06 single point with band energies, 4 runs (16 atoms, 20 k-points, spin-polarised): from 1.7 min (bands at 10 k-points) to 2.6 min (bands at 9 k-points) on 16 vCPUs (Intel Xeon), summing to 8.8 min.", "PBEsol+U single point, 2 runs (16 atoms, 6 k-points, spin-polarised): 12 to 16 s each on 4 vCPUs (Intel Xeon).", "PBEsol+U search for the lowest filling of the orbitals (16 atoms, 6 k-points, spin-polarised, light settings): 12 s on 4 vCPUs (Intel Xeon).", "r²SCAN+rVV10 single point with independent-particle optics (16 atoms, 192 k-points, 96-point k-mesh for the optics, 223 bands, k·p interpolation between the k-points, spin-polarised): 79 s on 16 vCPUs (AMD EPYC).", "r²SCAN+rVV10 single point with independent-particle optics (16 atoms, 192 k-points, 1 k-point for the optics, 41 empty bands, spin-polarised): 32 s on 16 vCPUs (AMD EPYC).", "Together these used 2.9 vCPU-hours."]}}